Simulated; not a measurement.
{"material": "amorphous SiO₂/largely crystalline HfO₂ with an oxide layer of 75% Gd and 25% Lu", "family": "dipole layers between amorphous silica and largely crystalline hafnia", "design": {"dopant": "Gd", "codopant": "Lu", "share": 25}, "added_cations_1e14_per_cm2": {"Gd": 5.44, "Lu": 1.81}, "method": "Learned potentials made this structure. NEP89 quenched the two films, and PET-MAD relaxed them, and then, with every mass set to 25 u, melted the middle of the stack at 5000 K, held it at 3200 K for 4.5 ps, cooled it to 1400 K in 9 ps and then to 100 K, and relaxed it. r²SCAN in VASP at 420 eV (PAW, Γ point, dipole correction) then relaxed it for up to 12 steps, towards 0.12 eV/Å. Atoms tagged 0 stayed where the potentials put them, and those tagged 2 moved as one body. A threshold shift is the vacuum step of a blank, which is the same stack with a layer of HfO₂, less this stack's. The learned potential is poor for open 4f shells, so it melted Y in place of Gd, and only the DFT relaxation tells the two apart. There Gd is trivalent, with its 4f electrons held in the core, so their levels are left out of the gap. Our DFT code has no PAW file of Eu, Gd or Yb with 4f in the core, so VASP calculated these cells. The undoped ones are our DFT code's.", "check_against_measurements": "This method missed its check: for six elements, differences between mean shifts were 0.32 V off, where 0.25 was allowed and predicting no change gives 0.44. That supports a large change's direction, and not its size. The other quantities are unchecked. Measured with Gd alone, in other stacks: about −0.35 V from a cap of unknown dose, though +0.11 V without the gate's silicon overlayer (Caraveo-Frescas et al., Applied Physics Letters, 2012). No measured shift was compared for Lu.", "limits": "There is no silicon channel, gate metal or fixed charge, and the layer was put at the interface by hand. The potentials have no explicit long-range electrostatics. PET-MAD's energies favour large dipoles more than r²SCAN's do, so it probably exaggerates differences between layers. The slab's free faces can set its gap. The melt's height is fixed by an assumed volume for each oxide, which the added thickness mostly repeats.", "note": "This is one small glass. Its step scatters from glass to glass by 0.6 to 1.2 V, depending on the layer, so only the mean of many is a prediction. A state's shares are of its weight inside VASP's PAW spheres, and another division would give other shares.", "zero_of_the_shifts": "The blank only adds HfO₂ to HfO₂, which should shift nothing, yet its vacuum step lies 0.26 ± 0.05 V from that of the stack with no layer, for an unknown cause. So the zero of these shifts is unsure by about that much, and those from the blank were mostly more negative than the measured ones.", "threshold_shift_of_all_cells_V": {"mean": -0.464, "standard_error": 0.085, "cells": 128, "mean_from_the_stack_with_no_layer": -0.2}, "r2SCAN": {"vacuum_step_hafnia_less_silica_eV": -0.752, "slab_gap_eV": 4.156, "highest_filled_state_shares": {"O": 0.93, "Si": 0.0, "Hf": 0.07, "Lu": 0.0, "Gd": 0.0}, "lowest_empty_state_shares": {"O": 0.13, "Si": 0.0, "Hf": 0.84, "Lu": 0.02, "Gd": 0.01}, "threshold_shift_V": -0.893, "largest_force_left_eV_per_angstrom": 0.094, "dopants": {"Gd": {"effective_coordination_number": 4.88, "oxygen_bond_angstrom": 2.267, "share_of_its_oxygens_on_Si": 0.52, "share_of_its_oxygens_on_Hf": 0.57}, "Lu": {"effective_coordination_number": 5.02, "oxygen_bond_angstrom": 2.158, "share_of_its_oxygens_on_Si": 0.45, "share_of_its_oxygens_on_Hf": 0.64}}, "Si_O_Si_bridges": 37, "oxygens_on_one_Si": 22, "O_O_bonds": 0}, "structure_from_the_learned_potentials": {"cell_angstrom": [10.5, 10.5, 29.0], "elements": "O O O O O O Si Si Si O O O Si O Si Si Si Si O O O O O Si O O O Si O O Si O O O Si O O O Si O O Si O O O O O Si Si O Si O O O O O Si O O Si O Si O Si Si Si O O Si O O O O Hf Hf O Hf Hf O O Hf O O O Hf O O O O O O O Hf O Hf O O O O O Hf Hf O O O Hf Hf Hf O Hf O Hf O O O Hf O Hf O O O O O Hf O O O O O Hf O O Hf O Hf O O O Hf O O Hf Hf O Lu O O O O Gd Gd O O O O Lu Gd O O O Gd Gd Gd O", "tags": "11001100000011010001100001110101101101101100000100001011100001010101011112222112122221212122212121222122211211112112121221211112221211111111221211111111111111111111", "positions_angstrom": [[9.956, 4.987, 12.421], [3.268, 5.871, 10.838], [2.245, 6.961, 5.891], [9.739, 0.756, 5.104], [9.251, 10.384, 11.326], [6.087, 10.276, 10.417], [4.377, 3.445, 6.672], [8.325, 4.834, 6.453], [2.793, 5.748, 6.819], [3.972, 4.904, 6.04], [1.731, 2.239, 8.742], [9.006, 8.667, 5.432], [4.252, 5.676, 14.962], [0.403, 10.3, 18.357], [6.05, 4.673, 8.68], [6.847, 0.197, 15.966], [5.438, 9.182, 6.508], [8.047, 7.608, 6.229], [8.058, 1.578, 6.875], [1.595, 6.407, 12.997], [4.283, 8.15, 10.32], [2.16, 9.079, 7.642], [0.265, 2.458, 6.681], [9.608, 6.411, 8.464], [4.755, 3.789, 8.233], [6.92, 3.803, 9.727], [6.162, 8.364, 12.305], [0.306, 10.122, 11.15], [3.973, 8.956, 5.833], [8.42, 2.776, 11.754], [6.451, 1.424, 6.753], [5.882, 3.164, 12.194], [3.949, 5.233, 13.419], [10.213, 9.863, 7.311], [8.933, 5.962, 11.635], [3.214, 2.433, 11.102], [1.187, 9.284, 5.234], [5.558, 6.058, 9.364], [1.236, 2.211, 14.933], [9.506, 5.06, 7.565], [9.305, 6.185, 10.039], [3.088, 6.237, 12.425], [5.422, 9.258, 8.152], [1.712, 4.614, 7.291], [3.032, 2.526, 6.559], [6.487, 8.022, 6.102], [5.645, 2.652, 6.041], [4.058, 6.68, 9.626], [9.346, 2.083, 6.015], [3.34, 6.514, 8.132], [2.411, 8.58, 6.106], [6.914, 4.845, 7.299], [8.74, 7.439, 12.277], [8.411, 7.38, 7.838], [1.393, 0.822, 10.868], [0.474, 9.239, 9.805], [2.591, 1.571, 9.922], [0.404, 7.352, 8.235], [8.251, 6.157, 5.516], [1.647, 2.975, 7.313], [6.047, 0.08, 5.949], [4.609, 8.736, 11.877], [5.942, 1.275, 8.286], [7.116, 3.668, 11.331], [10.173, 9.781, 5.69], [5.22, 0.084, 9.12], [8.738, 3.546, 5.531], [3.654, 0.5, 9.312], [0.667, 8.96, 8.255], [1.434, 1.294, 16.251], [4.052, 10.166, 12.292], [7.468, 5.242, 11.791], [4.82, 4.316, 15.74], [2.107, 4.458, 22.363], [9.104, 4.452, 22.369], [0.355, 0.316, 22.072], [0.36, 7.041, 23.465], [7.795, 8.092, 19.732], [0.136, 5.534, 17.513], [7.358, 5.567, 22.085], [1.054, 8.097, 13.912], [7.358, 0.318, 22.079], [5.61, 5.898, 23.896], [0.34, 3.038, 21.881], [3.856, 1.788, 23.464], [8.904, 4.394, 20.29], [2.105, 0.648, 23.882], [5.806, 1.393, 15.493], [5.604, 3.086, 23.849], [0.262, 3.483, 15.2], [2.115, 8.341, 23.828], [3.874, 8.29, 21.876], [0.351, 1.79, 23.464], [8.063, 6.126, 16.339], [3.865, 7.043, 23.464], [2.299, 9.346, 20.213], [9.111, 8.338, 23.842], [7.166, 1.218, 19.288], [2.111, 5.901, 23.888], [2.099, 3.088, 23.831], [5.61, 9.703, 22.36], [2.281, 6.262, 17.608], [9.107, 0.643, 23.889], [3.86, 0.318, 22.07], [5.615, 8.34, 23.839], [8.982, 0.567, 18.339], [1.997, 9.841, 17.055], [5.61, 4.452, 22.372], [2.039, 4.246, 20.328], [5.284, 0.459, 18.757], [2.028, 9.196, 15.192], [7.422, 3.243, 19.641], [5.602, 0.643, 23.887], [3.56, 0.434, 17.63], [2.703, 4.142, 17.752], [7.354, 1.789, 23.471], [5.554, 6.641, 15.157], [9.106, 9.702, 22.362], [8.482, 8.74, 17.872], [9.113, 5.896, 23.893], [3.864, 3.039, 21.883], [2.949, 6.257, 15.724], [3.862, 5.565, 22.08], [9.551, 7.326, 16.911], [5.327, 9.512, 20.134], [5.746, 4.327, 20.261], [9.31, 2.516, 18.443], [9.098, 3.086, 23.847], [7.352, 3.036, 21.886], [2.108, 9.707, 22.356], [0.896, 8.012, 17.526], [0.357, 5.564, 22.079], [3.92, 7.896, 19.712], [1.759, 6.871, 19.636], [0.526, 8.616, 19.663], [9.468, 7.042, 19.593], [8.272, 0.86, 16.496], [2.824, 2.431, 14.497], [3.835, 4.023, 19.572], [7.15, 4.096, 17.85], [0.354, 8.289, 21.879], [7.363, 7.043, 23.471], [9.616, 3.24, 13.248], [7.364, 8.287, 21.881], [2.734, 1.175, 12.668], [4.027, 5.948, 18.789], [3.689, 7.708, 12.781], [0.931, 9.413, 12.472], [9.108, 9.684, 20.196], [6.082, 5.897, 17.356], [9.079, 3.889, 16.674], [7.143, 9.547, 14.89], [9.879, 7.788, 14.991], [6.136, 7.27, 19.086], [3.345, 8.27, 17.864], [0.236, 5.179, 19.719], [6.057, 3.125, 14.264], [8.164, 3.497, 14.587], [0.571, 1.713, 13.501], [4.7, 2.439, 18.68], [7.313, 7.636, 14.131], [7.707, 9.026, 10.856], [3.578, 2.456, 16.674], [6.16, 10.052, 17.303]]}, "structure_after_r2SCAN": {"cell_angstrom": [10.5, 10.5, 29.0], "elements": "O O O O O O Si Si Si O O O Si O Si Si Si Si O O O O O Si O O O Si O O Si O O O Si O O O Si O O Si O O O O O Si Si O Si O O O O O Si O O Si O Si O Si Si Si O O Si O O O O Hf Hf O Hf Hf O O Hf O O O Hf O O O O O O O Hf O Hf O O O O O Hf Hf O O O Hf Hf Hf O Hf O Hf O O O Hf O Hf O O O O O Hf O O O O O Hf O O Hf O Hf O O O Hf O O Hf Hf O Lu O O O O Gd Gd O O O O Lu Gd O O O Gd Gd Gd O", "tags": "11001100000011010001100001110101101101101100000100001011100001010101011112222112122221212122212121222122211211112112121221211112221211111111221211111111111111111111", "positions_angstrom": [[10.019, 4.958, 12.364], [3.274, 5.865, 10.801], [2.245, 6.961, 5.891], [9.739, 0.756, 5.104], [9.242, 10.366, 11.373], [6.106, 10.262, 10.404], [4.377, 3.445, 6.672], [8.325, 4.834, 6.453], [2.793, 5.748, 6.819], [3.972, 4.904, 6.04], [1.731, 2.239, 8.742], [9.006, 8.667, 5.432], [4.252, 5.766, 14.903], [0.387, 10.338, 18.223], [6.05, 4.673, 8.68], [6.856, 0.339, 15.841], [5.438, 9.182, 6.508], [8.047, 7.608, 6.229], [8.058, 1.578, 6.875], [1.627, 6.439, 12.955], [4.294, 8.154, 10.277], [2.16, 9.079, 7.642], [0.265, 2.458, 6.681], [9.608, 6.411, 8.464], [4.755, 3.789, 8.233], [6.991, 3.804, 9.649], [6.228, 8.336, 12.214], [0.293, 10.11, 11.153], [3.973, 8.956, 5.833], [8.504, 2.751, 11.627], [6.451, 1.424, 6.753], [5.918, 3.093, 12.034], [3.979, 5.226, 13.377], [10.213, 9.863, 7.311], [8.967, 5.936, 11.628], [3.176, 2.399, 11.135], [1.187, 9.284, 5.234], [5.57, 6.056, 9.361], [1.247, 2.208, 14.819], [9.506, 5.06, 7.565], [9.3, 6.199, 10.028], [3.116, 6.237, 12.384], [5.422, 9.258, 8.152], [1.712, 4.614, 7.291], [3.032, 2.526, 6.559], [6.487, 8.022, 6.102], [5.645, 2.652, 6.041], [4.068, 6.68, 9.607], [9.346, 2.083, 6.015], [3.34, 6.514, 8.132], [2.411, 8.58, 6.106], [6.914, 4.845, 7.299], [8.792, 7.411, 12.269], [8.411, 7.38, 7.838], [1.394, 0.775, 10.824], [0.388, 9.228, 9.793], [2.588, 1.563, 9.922], [0.404, 7.352, 8.235], [8.251, 6.157, 5.516], [1.647, 2.975, 7.313], [6.047, 0.08, 5.949], [4.672, 8.719, 11.826], [5.942, 1.275, 8.286], [7.184, 3.623, 11.243], [10.173, 9.781, 5.69], [5.225, 0.086, 9.125], [8.738, 3.546, 5.531], [3.661, 0.506, 9.306], [0.667, 8.96, 8.255], [1.442, 1.319, 16.156], [4.096, 10.142, 12.24], [7.513, 5.188, 11.762], [4.792, 4.414, 15.707], [2.102, 4.506, 22.193], [9.099, 4.5, 22.199], [0.35, 0.364, 21.901], [0.356, 7.089, 23.294], [7.779, 8.167, 19.561], [0.182, 5.55, 17.412], [7.353, 5.615, 21.914], [1.05, 8.093, 13.892], [7.353, 0.366, 21.908], [5.605, 5.945, 23.725], [0.335, 3.086, 21.71], [3.852, 1.836, 23.294], [8.888, 4.476, 20.134], [2.1, 0.696, 23.711], [5.784, 1.522, 15.398], [5.599, 3.134, 23.678], [0.289, 3.492, 15.055], [2.11, 8.389, 23.657], [3.869, 8.338, 21.705], [0.346, 1.837, 23.293], [8.088, 6.136, 16.293], [3.86, 7.091, 23.293], [2.286, 9.393, 20.058], [9.106, 8.386, 23.671], [7.174, 1.248, 19.169], [2.106, 5.949, 23.717], [2.094, 3.136, 23.66], [5.606, 9.751, 22.189], [2.284, 6.301, 17.516], [9.102, 0.691, 23.719], [3.855, 0.366, 21.899], [5.61, 8.387, 23.669], [8.98, 0.607, 18.221], [2.005, 9.872, 16.958], [5.605, 4.5, 22.202], [2.027, 4.314, 20.179], [5.296, 0.511, 18.635], [2.034, 9.257, 15.089], [7.44, 3.26, 19.519], [5.597, 0.691, 23.716], [3.577, 0.435, 17.516], [2.742, 4.205, 17.645], [7.349, 1.837, 23.301], [5.574, 6.705, 15.076], [9.101, 9.75, 22.192], [8.456, 8.819, 17.71], [9.108, 5.944, 23.723], [3.86, 3.087, 21.712], [2.934, 6.367, 15.618], [3.857, 5.613, 21.909], [9.56, 7.332, 16.893], [5.338, 9.56, 19.987], [5.752, 4.371, 20.099], [9.322, 2.54, 18.392], [9.093, 3.134, 23.676], [7.348, 3.084, 21.716], [2.104, 9.755, 22.185], [0.899, 8.063, 17.408], [0.352, 5.612, 21.908], [3.93, 7.941, 19.581], [1.706, 6.912, 19.499], [0.526, 8.662, 19.527], [9.438, 7.094, 19.336], [8.27, 1.018, 16.392], [2.827, 2.418, 14.367], [3.827, 4.061, 19.464], [7.126, 4.041, 17.714], [0.35, 8.337, 21.708], [7.358, 7.091, 23.3], [9.644, 3.206, 13.149], [7.359, 8.335, 21.71], [2.723, 1.067, 12.645], [4.0, 6.008, 18.726], [3.781, 7.675, 12.736], [0.976, 9.396, 12.441], [9.106, 9.721, 20.046], [6.078, 5.884, 17.282], [9.077, 3.868, 16.554], [7.178, 9.727, 14.734], [9.885, 7.796, 14.958], [6.117, 7.339, 18.976], [3.328, 8.298, 17.754], [0.234, 5.217, 19.583], [6.007, 3.261, 14.123], [8.171, 3.498, 14.436], [0.57, 1.66, 13.414], [4.664, 2.447, 18.623], [7.38, 7.737, 14.116], [7.762, 8.975, 10.73], [3.598, 2.472, 16.562], [6.181, 10.154, 17.164]]}, "run_times": ["melt and quench of 2 cells with the learned potential PET-MAD, 64 runs (164 atoms): 1,991 to 5,593 s each on 4 vCPUs (AMD EPYC, Intel Xeon).", "r²SCAN relaxation in VASP, 128 runs (164 atoms): 2,190 to 6,919 s each on 16 vCPUs (AMD EPYC, Intel Xeon).", "a step, with no result as it stopped with an error, 8 runs: 3,705 to 4,633 s each on 16 vCPUs (AMD EPYC, Intel Xeon)."]}